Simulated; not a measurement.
{"title": "Ga(C₂H₅)₃(g) → Ga(C₂H₅)₂* + C₂H₅*, at an adatom and the nearest rest atom (bare Si and bare Si) on Si(111)-2×2 with adatoms", "sort": "dissociative adsorption", "process": "epitaxy on Si from the vapour, or its doping, pretreatment or contamination", "equation": "Ga(C₂H₅)₃(g) → Ga(C₂H₅)₂* + C₂H₅*", "surface": "Si(111)-2×2 with adatoms: one adatom over a second-layer atom (the T4 site) and one rest atom in each 2×2 unit, as a model of the clean face's larger reconstruction. It is clean. The site is an adatom and the nearest rest atom (Si and Si), which are bare. In the equation, * marks a group on the surface.", "molecules": ["triethylgallium"], "series": [{"series": "dissociative adsorption, as the reaction changes (crystal: Si; face: (111)-2×2 with adatoms; cover of the other sites: none; at an adatom and the nearest rest atom (bare Si and bare Si))", "what_changes": "the reaction", "here": "Ga(C₂H₅)₃(g) → Ga(C₂H₅)₂* + C₂H₅*"}, {"series": "dissociative adsorption, as the crystal changes (reaction: Ga(C₂H₅)₃(g) → Ga(C₂H₅)₂* + C₂H₅*; face: (111)-2×2 with adatoms; cover of the other sites: none; site: an adatom and the nearest rest atom)", "what_changes": "the crystal", "here": "Si, at an adatom and the nearest rest atom (bare Si and bare Si)"}], "method": {"slab": "The slab has 8 atomic layers, and was built at the bulk's r²SCAN+rVV10 lattice constants. Its lowest two layers are held, as is the underside's ending of H. The top's reconstruction and cover were chosen, and weren't tested against others. For this record DFT relaxed all but the 36 held atoms of the slab's 111 (Si₉₉H₁₂), in a periodic cell of 13.31 by 13.31 Å at 60° (1.54 nm²) that is 30 Å high.", "dft": "Plane-wave PAW DFT in our DFT code, with a cutoff of 510 eV (around which the plane waves fade out), a 2×2 mesh of k-points shifted from Γ by 0.5 and 0.5 of a step, Gaussian smearing of 0.02 eV and a dipole correction. Each gas is one molecule in a box, at the same cutoff. Structures were converged on r²SCAN+rVV10's own forces, to 0.03 eV/Å unless a doubt says otherwise, by our optimiser, in which a learned potential only chooses the next point. Each energy is then a single point with a search for lower electronic states, magnetic ones included. The values in HSE06-D3(BJ), rev-vdW-DF2 and RPBE are such single points on r²SCAN+rVV10's structures, and not those methods' own minima or saddles. RPBE has no dispersion term, so can put a state that dispersion binds, as it does a large adsorbed molecule, far too high.", "search": "Paths were searched with the potential PET-MAD (PET-MAD-S 1.6, learned from r²SCAN without spin), with D3(BJ) added. From 4 choices of reacting atoms it relaxed 110 poses with the bonds half made, tried to climb from 20 of them to saddles, and drove the bonds from 10 other starts, and found 10 paths, repeats included. The choices were of these sorts: Ga(C₂H₅)₂ goes to the Si adatom and C₂H₅ to the Si rest atom; Ga(C₂H₅)₂ goes to the Si rest atom and C₂H₅ to the Si adatom. 2 of the lowest paths were then tried in DFT. The record gives one that runs downhill from the gas if there is one, and otherwise the lowest, preferring those without side reactions. Each saddle has a negative curvature in DFT, and was followed down on both sides. A lower path, or another reaction altogether, may exist. Any barrier between the gas and the path's start wasn't searched for in DFT.", "zero_point_terms": "They are harmonic, from the vibrations of 18 atoms at and around the reacting bonds, with all the others held. Each is for r²SCAN+rVV10's own states, and needn't suit a method whose value is between others. None is given for a value whose free molecule isn't wholly among those atoms.", "warnings": "The optimiser's points go through the program's interface for dynamics, which can warn of a trajectory's energy whenever the search jumps to an unrelated structure. A real change of electronic state at a given structure shows against its single point, and is then listed as a doubt."}, "known_errors": ["This sort of step missed our check against measurements. Against 3 measured activation energies of hydrides' and HCl's sticking on Si(001) and Ge(001), with zero-point terms added and the lowest of our mechanisms for each, r²SCAN+rVV10 was off by 0.33 eV on average (98% of their mean size), and too low in each. On the same structures the error was 0.26 eV (77%) in HSE06-D3(BJ), 0.21 eV (62%) in rev-vdW-DF2, 0.19 eV (57%) in RPBE. An apparent activation energy of sticking is only a rough measure of the saddle's energy from the gas.", "In 94 random steps of this kind, a second search with two to four times the tries found a path more than 0.1 eV lower, or one with no barrier, in 6, where barriers averaged 1.0 eV. Six slower ones hadn't ended, and neither search can find a mechanism that wasn't among its routes.", "On our structures, mostly of non-metals, VASP's single points repeated 133 of r²SCAN+rVV10's barriers to 0.008 eV on average (1% of their mean size), and 159 reaction energies to 0.012 eV (1%). A finer k-mesh moved such values by under 0.01 eV on average (under 1%), and by 0.17 eV at most.", "Energies are electronic ones, extrapolated to no smearing, with no zero-point, thermal or entropy terms and no spin–orbit coupling. They hold for this slab and coverage, and the slab's size wasn't varied for this case."], "reacting_bonds": {"site_and_mechanism": "Ga(C₂H₅)₂ goes to the Si rest atom and C₂H₅ to the Si adatom", "bonds_to_form": ["Ga112–Si3", "C113–Si110"], "bonds_to_break": ["Ga112–C113"], "bonds_free_to_break_or_stay": ["Si110–Si4"]}, "outcome": "One saddle was found on the path.", "values": [{"quantity": "barrier", "definition": "The energy of the saddle less that of the adsorbed complex. The path itself starts 0.05 eV above the latter, and no barrier between those two was calculated.", "eV": {"r²SCAN+rVV10": 0.2, "HSE06-D3(BJ)": 0.21, "rev-vdW-DF2": 0.25, "RPBE": 0.08}, "agreement": "The slab's 3 methods with dispersion span 0.05 eV, or 25% of r²SCAN+rVV10's value.", "zero_point_term_to_add_eV": {"r²SCAN+rVV10": -0.01}}, {"quantity": "saddle's energy from the gas", "definition": "The energy of the saddle less that of the reactants apart. It's negative where the saddle lies below the gas's level.", "eV": {"r²SCAN+rVV10": -1.17, "HSE06-D3(BJ)": -1.29, "rev-vdW-DF2": -1.08, "RPBE": 0.1}, "agreement": "The slab's 3 methods with dispersion agree on the sign, and span 0.21 eV, or 18% of r²SCAN+rVV10's value. RPBE, without dispersion, has the opposite sign to r²SCAN+rVV10."}, {"quantity": "reverse barrier", "definition": "The energy of the saddle less that of the path's end.", "eV": {"r²SCAN+rVV10": 1.62, "HSE06-D3(BJ)": 1.81, "rev-vdW-DF2": 1.5, "RPBE": 1.72}, "agreement": "The slab's 3 methods with dispersion span 0.31 eV, or 19% of r²SCAN+rVV10's value.", "zero_point_term_to_add_eV": {"r²SCAN+rVV10": -0.07}}, {"quantity": "adsorption energy", "definition": "The energy of the adsorbed complex less that of the reactants apart. It's negative where the gas binds, before it reacts. Only places near the reacting sites were searched.", "eV": {"r²SCAN+rVV10": -1.38, "HSE06-D3(BJ)": -1.5, "rev-vdW-DF2": -1.32, "RPBE": 0.03}, "agreement": "The slab's 3 methods with dispersion agree on the sign, and span 0.18 eV, or 13% of r²SCAN+rVV10's value."}, {"quantity": "reaction energy", "definition": "The energy of the path's end less that of the reactants apart. It's negative where the step releases energy. The product is the minimum in which this path ends, and may not be the lowest.", "eV": {"r²SCAN+rVV10": -2.79, "HSE06-D3(BJ)": -3.09, "rev-vdW-DF2": -2.58, "RPBE": -1.62}, "agreement": "The slab's 3 methods with dispersion agree on the sign, and span 0.51 eV, or 18% of r²SCAN+rVV10's value. RPBE, without dispersion, has the same sign as r²SCAN+rVV10."}], "rate_constants": {"about": "log₁₀ of rates in s⁻¹ over one saddle at one site, by harmonic transition-state theory. Each takes its method's energies, and r²SCAN+rVV10's quantum vibrations of the atoms that the zero-point terms cover, with those under 50 cm⁻¹ raised to that. The spread is that of the methods with dispersion. It isn't the whole error, since tunnelling, other paths, anharmonic motion and the other atoms' entropy are left out. None is given where a barrier is too low for the theory, or from a molecule that the method binds by under 3kT. They haven't been checked against measurements, and aren't rates of growth or etching.", "tables": [{"of": "From the adsorbed complex over the saddle. The molecule can desorb instead, so this doesn't rank gases by how readily they react.", "rates": [{"celsius": 400, "log10_per_second": {"r²SCAN+rVV10": 11.1, "HSE06-D3(BJ)": 11.1, "rev-vdW-DF2": 10.8, "RPBE": null}, "spread_in_decades": 0.3}, {"celsius": 600, "log10_per_second": {"r²SCAN+rVV10": 11.5, "HSE06-D3(BJ)": 11.5, "rev-vdW-DF2": 11.3, "RPBE": null}, "spread_in_decades": 0.2}, {"celsius": 800, "log10_per_second": {"r²SCAN+rVV10": 11.7, "HSE06-D3(BJ)": 11.7, "rev-vdW-DF2": 11.5, "RPBE": null}, "spread_in_decades": 0.2}, {"celsius": 1000, "log10_per_second": {"r²SCAN+rVV10": 11.9, "HSE06-D3(BJ)": 11.9, "rev-vdW-DF2": 11.7, "RPBE": null}, "spread_in_decades": 0.2}]}, {"of": "Backwards from the path's end over the saddle.", "rates": [{"celsius": 400, "log10_per_second": {"r²SCAN+rVV10": 1.6, "HSE06-D3(BJ)": 0.2, "rev-vdW-DF2": 2.5, "RPBE": 0.8}, "spread_in_decades": 2.3}, {"celsius": 600, "log10_per_second": {"r²SCAN+rVV10": 4.4, "HSE06-D3(BJ)": 3.3, "rev-vdW-DF2": 5.1, "RPBE": 3.8}, "spread_in_decades": 1.8}, {"celsius": 800, "log10_per_second": {"r²SCAN+rVV10": 6.1, "HSE06-D3(BJ)": 5.2, "rev-vdW-DF2": 6.6, "RPBE": 5.6}, "spread_in_decades": 1.4}, {"celsius": 1000, "log10_per_second": {"r²SCAN+rVV10": 7.3, "HSE06-D3(BJ)": 6.5, "rev-vdW-DF2": 7.7, "RPBE": 6.9}, "spread_in_decades": 1.2}]}]}, "states": {"about": "All of these are r²SCAN+rVV10's, unless a key names another method. An atom's number is its place in the cell, and a bonded neighbour is any atom within about 1.3 times the sum of the covalent radii, which at a saddle can be a mere contact. Energies count from the surface before the step, with any arriving gas far away. An imaginary wavenumber is from DFT's curvature along a direction that the optimiser's model gave, so its size is a lower limit. Stiff vibrations are the harmonic ones above 1300 cm⁻¹, of the atoms around the reacting bonds alone. Bader's charges are left out where their basins were doubtful, and on a slab with covalent bonds between like atoms, where their signs can mislead. Löwdin's are on another scale, and are too positive by the electrons that their orbitals miss, as their mean shows. A slab's gap and edges are those of the whole thin slab at its k-points, surface states and underside included, so they aren't the material's own. Those points omit Γ, so they can overstate even the slab's gap, and serve only to compare states. Where a molecule has no bound empty level, its LUMO is a state of its box. The dipole is the whole cell's, and is positive where its positive end is on top.", "in_order": [{"state": "the surface before the step", "is": "a minimum", "lengths_Å": {"Si110–Si4": 2.47}, "bonded_neighbours_Å": {"Si3": "Si15 2.35, Si17 2.35, Si14 2.35", "Si4": "Si16 2.39, Si13 2.40, Si18 2.40, Si110 2.47", "Si110": "Si16 2.40, Si2 2.46, Si4 2.47, Si6 2.47"}, "loewdin_charges_e": {"Si3": -0.18, "Si4": 0.07, "Si110": 0.15, "mean of all atoms": 0.04}, "gap_eV": {"r²SCAN+rVV10": 0.8, "HSE06-D3(BJ)": 1.12}, "band_edges_from_the_vacuum_eV": {"r²SCAN+rVV10": {"highest_filled": -5.12, "lowest_empty": -4.32}, "HSE06-D3(BJ)": {"highest_filled": -5.25, "lowest_empty": -4.12}}, "dipole_e_Å": -0.23}, {"state": "the arriving gas", "is": "a molecule of GaC₆H₁₅", "lengths_Å": {"Ga112–C113": 1.97}, "stiff_vibrations_per_cm": [1448, 3007, 3053], "bonded_neighbours_Å": {"Ga112": "C120 1.97, C113 1.97, C127 1.97", "C113": "H118 1.09, H119 1.10, C114 1.53, Ga112 1.97"}, "loewdin_charges_e": {"Ga112": 0.89, "C113": -0.57, "mean of all atoms": 0.03}, "homo_lumo_gap_eV": {"r²SCAN+rVV10": 4.66, "HSE06-D3(BJ)": 5.38}}, {"state": "the adsorbed complex", "is": "a minimum off the path, the lowest that was found with the gas whole, which may lie at another site", "energy_eV": -1.38, "lengths_Å": {"Ga112–C113": 2.01, "Ga112–Si3": 2.55, "H125–Si111": 2.54}, "stiff_vibrations_per_cm": [1422, 2910, 3016], "bonded_neighbours_Å": {"Si3": "Si15 2.35, Si17 2.35, Si14 2.35, Ga112 2.55", "Si111": "Si19 2.42, Si7 2.45, Si5 2.46, Si10 2.48", "Ga112": "C113 2.01, C127 2.01, C120 2.01, Si3 2.55", "C113": "H119 1.10, H118 1.10, C114 1.52, Ga112 2.01", "H125": "C120 1.10"}, "loewdin_charges_e": {"Si3": -0.04, "Si111": 0.17, "Ga112": 0.54, "C113": -0.52, "H125": 0.14, "mean of all atoms": 0.04}, "gap_eV": {"r²SCAN+rVV10": 0.82, "HSE06-D3(BJ)": 1.14}, "dipole_e_Å": -0.37}, {"state": "the path's start", "is": "a minimum", "energy_eV": -1.33, "lengths_Å": {"Ga112–Si3": 2.54, "C113–Si110": 3.37, "Ga112–C113": 2.02, "Si110–Si4": 2.48}}, {"state": "the saddle", "is": "a saddle", "energy_eV": -1.17, "lengths_Å": {"Ga112–Si3": 2.53, "C113–Si110": 2.54, "Ga112–C113": 2.18, "Si110–Si4": 2.57}, "angles_deg": {"C113–Ga112–Si3": 105, "Ga112–C113–Si110": 126, "Si4–Si110–C113": 165}, "imaginary_wavenumber_per_cm": 279, "stiff_vibrations_per_cm": [1398, 3061, 3185], "bonded_neighbours_Å": {"Si3": "Si14 2.34, Si17 2.35, Si15 2.36, Ga112 2.53", "Si4": "Si16 2.37, Si18 2.41, Si13 2.42, Si110 2.57", "Si110": "Si6 2.44, Si2 2.45, Si16 2.55, Si4 2.57", "Ga112": "C127 1.99, C120 2.00, C113 2.18, Si3 2.53", "C113": "H119 1.08, H118 1.09, C114 1.51, Ga112 2.18"}, "loewdin_charges_e": {"Si3": -0.05, "Si4": 0.07, "Si110": 0.23, "Ga112": 0.54, "C113": -0.48, "mean of all atoms": 0.04}, "gap_eV": {"r²SCAN+rVV10": 0.77, "HSE06-D3(BJ)": 1.09}, "dipole_e_Å": -0.04}, {"state": "the path's end", "is": "a minimum", "energy_eV": -2.79, "lengths_Å": {"Ga112–Si3": 2.41, "C113–Si110": 1.89, "Ga112–C113": 4.19, "Si110–Si4": 2.46}, "stiff_vibrations_per_cm": [1434, 3011, 3053], "bonded_neighbours_Å": {"Si3": "Si17 2.34, Si14 2.34, Si15 2.34, Ga112 2.41", "Si4": "Si16 2.36, Si13 2.42, Si18 2.42, Si110 2.46", "Si110": "C113 1.89, Si6 2.46, Si4 2.46, Si2 2.46, Si16 2.67", "Ga112": "C127 1.98, C120 1.98, Si3 2.41", "C113": "H119 1.10, H118 1.10, C114 1.53, Si110 1.89"}, "loewdin_charges_e": {"Si3": -0.05, "Si4": -0.01, "Si110": 0.41, "Ga112": 0.62, "C113": -0.52, "mean of all atoms": 0.04}, "gap_eV": {"r²SCAN+rVV10": 0.72, "HSE06-D3(BJ)": 1.02}, "dipole_e_Å": 0.26}]}, "structures": {"about": "Positions in Å of the reacting groups and the atoms that hold them, with the vacuum along +z. The slab is periodic in its plane, so two bonded atoms may be printed a cell apart. The minima and saddles are r²SCAN+rVV10's.", "the path's start": "Si2 8.94 0.11 17.59; Si3 5.55 1.91 18.04; Si4 12.09 1.92 17.59; Si6 8.95 3.75 17.58; Si13 13.24 -0.12 17.07; Si14 6.61 0.08 17.03; Si15 3.42 1.92 17.05; Si16 9.99 1.93 16.45; Si17 6.61 3.76 17.05; Si18 13.24 3.97 17.07; Si110 9.96 1.94 18.87; Ga112 5.63 1.89 20.57; C113 7.49 2.46 21.10; C114 7.62 2.52 22.62; H115 8.63 2.77 22.95; H116 6.95 3.28 23.04; H117 7.35 1.57 23.08; H118 8.18 1.71 20.68; H119 7.76 3.43 20.65; C120 5.32 -0.02 21.11; C121 6.54 -0.92 20.94; H122 6.35 -1.97 21.19; H123 6.93 -0.89 19.92; H124 7.36 -0.58 21.58; H125 4.99 -0.03 22.16; H126 4.46 -0.40 20.53; C127 4.14 3.12 21.14; C128 2.77 2.48 21.01; H129 1.95 3.15 21.29; H130 2.57 2.14 19.98; H131 2.69 1.59 21.64; H132 4.32 3.41 22.18; H133 4.21 4.04 20.55", "the saddle": "Si2 8.95 0.13 17.56; Si3 5.59 1.91 18.02; Si4 12.02 1.93 17.63; Si6 8.95 3.73 17.54; Si13 13.21 -0.11 17.09; Si14 6.62 0.06 17.00; Si15 3.42 1.92 17.08; Si16 9.99 1.92 16.42; Si17 6.62 3.78 17.03; Si18 13.22 3.95 17.09; Si110 9.82 1.95 18.96; Ga112 5.93 1.79 20.52; C113 8.08 2.03 20.80; C114 8.44 2.06 22.26; H115 9.52 2.12 22.44; H116 7.99 2.93 22.75; H117 8.07 1.17 22.78; H118 8.22 1.09 20.26; H119 8.14 2.96 20.25; C120 5.58 -0.05 21.20; C121 6.69 -1.07 20.94; H122 6.42 -2.08 21.25; H123 6.96 -1.12 19.88; H124 7.61 -0.81 21.48; H125 5.38 0.02 22.27; H126 4.64 -0.39 20.74; C127 4.96 3.31 21.37; C128 3.48 2.96 21.52; H129 2.89 3.79 21.93; H130 3.03 2.69 20.56; H131 3.35 2.10 22.19; H132 5.41 3.52 22.35; H133 5.09 4.22 20.77", "the path's end": "Si2 9.00 0.17 17.65; Si3 5.57 1.92 17.82; Si4 11.99 1.92 17.65; Si6 9.00 3.68 17.65; Si13 13.20 -0.09 17.09; Si14 6.68 0.03 17.01; Si15 3.36 1.92 17.04; Si16 9.98 1.93 16.40; Si17 6.68 3.81 17.01; Si18 13.20 3.94 17.08; Si110 9.98 1.93 19.07; Ga112 5.95 1.96 20.20; C113 10.07 1.84 20.96; C114 10.87 0.62 21.42; H115 11.89 0.65 21.04; H116 10.92 0.56 22.51; H117 10.43 -0.31 21.05; H118 9.05 1.81 21.36; H119 10.52 2.77 21.31; C120 5.75 0.31 21.27; C121 6.90 -0.68 21.08; H122 6.74 -1.59 21.66; H123 7.00 -0.98 20.03; H124 7.86 -0.26 21.38; H125 5.66 0.59 22.33; H126 4.80 -0.16 20.99; C127 6.45 3.67 21.05; C128 5.30 4.16 21.93; H129 5.54 5.12 22.41; H130 4.38 4.32 21.35; H131 5.06 3.45 22.72; H132 7.35 3.52 21.65; H133 6.70 4.42 20.29"}, "run_times": ["relaxations with the learned potential PET-MAD and D3(BJ) (111 atoms): 31 s on 8 vCPUs (AMD EPYC).", "search for the step's paths with the learned potential PET-MAD and D3(BJ) (133 atoms): 3,993 s on 16 vCPUs (AMD EPYC).", "r²SCAN+rVV10 relaxation in our DFT code, with the learned potential PET-MAD choosing the steps, 4 runs (111 to 133 atoms): 46 to 232 s each on 16 vCPUs (AMD EPYC).", "r²SCAN+rVV10 single point in our DFT code, with a search for lower electronic states, 7 runs (111 to 133 atoms): 126 to 389 s each on 16 vCPUs (AMD EPYC, Intel Xeon).", "r²SCAN+rVV10 relaxation of a molecule in our DFT code, with the learned potential PET-MAD choosing the steps (22 atoms): 70 s on 8 vCPUs (AMD EPYC).", "r²SCAN+rVV10 single point of a molecule in our DFT code, with a search for lower electronic states (22 atoms): 33 s on 8 vCPUs (AMD EPYC).", "r²SCAN+rVV10 search for saddles and their ends in our DFT code, with the learned potential PET-MAD choosing the steps (133 atoms): 2,794 s on 16 vCPUs (AMD EPYC).", "rev-vdW-DF2 single point of a molecule in our DFT code, with a search for lower electronic states (22 atoms): 21 s on 8 vCPUs (AMD EPYC).", "RPBE single point of a molecule in our DFT code, with a search for lower electronic states (22 atoms): 14 s on 8 vCPUs (AMD EPYC).", "HSE06-D3(BJ) single point of a molecule in our DFT code, with a search for lower electronic states (22 atoms): 16 s on one H200.", "rev-vdW-DF2 single point in our DFT code, with a search for lower electronic states (111 atoms): 88 s on 16 vCPUs (AMD EPYC).", "RPBE single point in our DFT code, with a search for lower electronic states (111 atoms): 73 s on 16 vCPUs (AMD EPYC).", "HSE06-D3(BJ) single point in our DFT code, with a search for lower electronic states (111 atoms): 20 s on one H200.", "rev-vdW-DF2 single points on 3 structures in our DFT code, with a search for lower electronic states (133 atoms): 669 s on 16 vCPUs (AMD EPYC 9755).", "RPBE single points on 3 structures in our DFT code, with a search for lower electronic states (133 atoms): 351 s on 16 vCPUs (AMD EPYC).", "HSE06-D3(BJ) single points on 3 structures in our DFT code, with a search for lower electronic states (133 atoms): 2,238 s on 16 vCPUs (Intel Xeon).", "r²SCAN+rVV10 force constants by finite differences in our DFT code, 4 runs (111 to 133 atoms): 560 to 4,650 s each on 16 vCPUs (AMD EPYC, Intel Xeon).", "r²SCAN+rVV10 force constants by finite differences in our DFT code (22 atoms): 236 s on 8 vCPUs (AMD EPYC)."]}